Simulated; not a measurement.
{"formula": "Bi6VO12", "space_group": "R-3", "property": "electric field gradients and quadrupole couplings", "method": {"name": "r²SCAN", "program": "dft", "known_error": "In our tests on 74 crystals, 83 quadrupole couplings of various elements lay typically 10% from the measured ones, and within 25% four times in five, though small ones can be far off."}, "notes": ["The gradients are for atoms at rest. Vzz is the tensor's principal value of largest size. A coupling is the size of eQVzz/h, for the isotope's tabulated quadrupole moment Q (Stone, IAEA, INDC(NDS)-0833, 2021, and for Bi arXiv:2503.19488). A site's number counts its element's sites in the structure's order. The gradients are calculated with harder PAW data than usual, which can change the gradients at elements other than Bi by about a tenth.", "Spin–orbit coupling is left out, which can move the gradients at and beside Bi. In our tests it moved some heavy elements' by next to nothing, and Bi's in Bi₂Se₃ by over half."], "caution": "Some of these results are doubtful; see the notes after them.", "structure": {"cell": {"a": 10.185, "c": 9.321}, "sites": [["Bi", "18f", 0.0494, 0.2452, 0.6642], ["V", "3a", 0, 0, 0], ["O", "18f", 0.0419, 0.1713, 0.8865], ["O", "18f", 0.0408, 0.2048, 0.3869]], "relaxed_in": "r²SCAN", "starting_structure": "a calculated one from the Alexandria database"}, "values": {"sites": {"Bi": {"Vzz_1e21_V_per_m2": -21.3, "asymmetry": 0.67, "Vzz_axis": "at 56° to its shortest bond (to O)", "isotope": "209Bi", "quadrupole_coupling_size_MHz": 217, "highest_NQR_line_MHz": 34.9}, "V": {"Vzz_1e21_V_per_m2": 0.34, "asymmetry": 0.0, "isotope": "51V", "quadrupole_coupling_size_MHz": 0.433, "highest_NQR_line_MHz": 0.093}, "O1": {"Vzz_1e21_V_per_m2": 4.9, "asymmetry": 0.48, "isotope": "17O", "quadrupole_coupling_size_MHz": 3.03, "highest_NQR_line_MHz": 0.874}, "O2": {"Vzz_1e21_V_per_m2": -6.49, "asymmetry": 0.87, "isotope": "17O", "quadrupole_coupling_size_MHz": 4.02, "highest_NQR_line_MHz": 1.09}}}, "ground_state": {"method": "r²SCAN", "program": "dft", "energy_above_hull_meV_per_atom": 103, "magnetic_order": "none"}, "notes_on_the_results": {"notes": ["By Löwdin's projections, Bi's p orbital along the axis of Vzz holds 0.61 electrons, and the two across it 0.53 each on average. These counts move charge from anions to cations, so they compare only between sites with like neighbours, and to about 0.03 electron. In our tests an imbalance of under 0.2 electron followed the gradient poorly.", "At V, O1 and O2, a coarser mesh of k-points may change the gradient by up to a quarter, or by 0.04 × 10²¹ V/m² where it is small.", "Where the asymmetry is near 1, Vzz's sign and axis say little.", "The remaining notes are on the crystal's structure and ground state.", "By learned potentials' estimate, a mixture with Bi₃VO₇ (from OQMD, space group P-1), which is large and not calculated here, lies about 6 meV per atom below the lowest calculated mixture of competing phases. That is too little for an estimate to count, so the energy above the hull may be too low. The estimate rests on a structure that a learned potential relaxed, and DFT didn't.", "The ground state's Fermi level lies about 0.3 eV below a gap of about 1.5 eV, with 1 hole between them for every 19 atoms."]}, "run_times": {"this_property": ["r²SCAN single point with electric field gradients, 2 runs (19 atoms, 800 eV cutoff): 24 s (325 k-points) and 41 s (800 k-points) on 16 vCPUs (AMD EPYC).", "r²SCAN single point (19 atoms, 325 k-points): 15 s on 16 vCPUs (AMD EPYC).", "Together these used 21 vCPU-minutes."]}}